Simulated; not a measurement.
{"formula": "Tl3VSe4", "space_group": "I-43m", "property": "point defect", "of": {"defect": "Pb on Tl's site"}, "method": {"name": "HSE06 supercell at one k-point, with the atoms held where r²SCAN+rVV10 left them after a search in PBEsol, and corrected for its size", "program": "VASP 6.6.1, with our DFT code for the band gap and the permittivities, and pydefect 0.10.1 for the correction"}, "notes": ["Charges from +1 to −1 were calculated, in a supercell of 48 atoms whose images lie 10.9 Å apart. There, at one mean-value k-point, away from Γ, VASP relaxed eleven defect structures with PBEsol, and then, with r²SCAN+rVV10, the best at each charge that the defect held. A relaxation stops, often at its first step in the second functional, once it is predicted to gain under 4 meV more in the first or 8 meV in the second, and that gain is counted. One that runs out of steps may have up to 50 meV left. The size correction (after Kumagai and Oba) uses a static permittivity of 21.", "Each charge's spin was chosen at a k-point that splits degenerate levels, and in PBEsol unless another came close there, so a higher one may be the true one. Only the nearest neighbours are listed, so longer bonds may be left out.", "The remaining notes are on the crystal's structure and ground state.", "The gap in r²SCAN+rVV10 is typically 20 to 30% too narrow, by our tests."], "caution": "Some of these results are doubtful; see the notes after them.", "values": {"host_band_gap_eV": 2.3, "stable_charges": [1, 0, -1], "transition_levels": [{"charges": "+1/0", "above_valence_band_eV": 1.33, "below_conduction_band_eV": 0.97}, {"charges": "0/-1", "above_valence_band_eV": 1.47, "below_conduction_band_eV": 0.83}]}, "structure": {"cell": {"a": 7.729}, "sites": [["Tl", "6b", 0, 0.5, 0.5], ["V", "2a", 0, 0, 0], ["Se", "8c", 0.1703, 0.1703, 0.1703]], "relaxed_in": "r²SCAN+rVV10", "starting_structure": "a calculated one from the Materials Project"}, "ground_state": {"method": "r²SCAN+rVV10", "program": "our DFT code", "energy_above_hull_meV_per_atom": 0, "magnetic_order": "none"}, "notes_on_the_results": {"notes": ["VASP then ran HSE06 on three of the defect's structures and on the perfect cell, with the atoms held. Those are the states that were stable in r²SCAN or might become so, and the hybrid hasn't tested any other charge. The valence-band top is the perfect cell's highest level, moved by r²SCAN's step from its k-point to the true top, and the gap of 2.3 eV is HSE06's by our DFT code. These values leave out spin–orbit coupling, which narrows the ground state's gap by 0.02 eV.", "As the Fermi level rises through the gap, the defect's charge goes from +1 to 0, then −1. (+1/0) lies 1.33 eV above the valence-band top and 0.97 eV below the conduction-band bottom. (0/−1) lies 1.47 eV above the valence-band top and 0.83 eV below the conduction-band bottom.", "Counting from the valence-band top, the study from r²SCAN+rVV10's energies, in the same gap, has (+1/0) at 1.48 eV; (0/−1) at 2.06 eV.", "At a charge of +1, it has 7 Se at 2.99 to 3.95 Å, where Tl had 8 Se at 3.16 to 3.84 Å (of which 1 Se is now 4.17 Å away), and lies 0.4 Å off the site. At a charge of 0, with one unpaired electron and 69% of the atoms' spin on two V, it has 6 Se at 2.96 to 3.59 Å, where Tl had 8 Se at 3.16 to 3.84 Å (of which 2 Se are now 4.04 to 4.18 Å away), and lies 0.4 Å off the site. At a charge of −1, with two unpaired electrons and 73% of the atoms' spin on three V, it has 7 Se at 2.94 to 3.90 Å, where Tl had 8 Se at 3.16 to 3.84 Å (of which 1 Se is now 4.31 Å away), and lies 0.5 Å off the site.", "Spin–orbit coupling is left out, and could move a level in the 6p shell of Pb by half an eV or more, though hardly one in its 6s shell. At a charge of −1 the extra electrons spread widely from each of the search's usual starting structures that settled in PBEsol, whose conduction band lies too low. So three distorted starting structures were relaxed again at a k-point where that band lies 0.13 eV higher. None gave a settled structure with those electrons localised in the gap. A DX centre isn't ruled out.", "The charge 0 is stable by only 0.07 eV, which is within this method's error, so it may not be stable at all."], "on_the_method": {"known_error": "Twenty donors' levels were 0.13 eV from measured ones on average, but the eight deeper than 0.1 eV were 0.3 off and the worst 1.2."}}, "run_times": {"this_property": ["Our DFT code, r²SCAN single point, 2 runs (8 atoms): 6 s (4×4×4 k-mesh) and 10 s (6×6×6 k-mesh) on 4 vCPUs (AMD EPYC).", "Our DFT code, r²SCAN single point with band energies, 2 runs (8 atoms, 4×4×4 k-mesh): 10 s (bands at 19 k-points) and 11 s (bands at 7 k-points) on 4 vCPUs (AMD EPYC).", "Our DFT code, HSE06 single point (8 atoms, 4×4×4 k-mesh): 25 s on 16 vCPUs (Intel Xeon).", "Our DFT code, r²SCAN single point with band energies (8 atoms, 5×5×5 k-mesh, bands at 4 k-points): 14 s on 4 vCPUs (Intel Xeon).", "Our DFT code, r²SCAN DFPT Γ-point phonons, permittivity and Born charges with their ground state (8 atoms, 4×4×4 k-mesh, further k-points of its own for the field's response): 1.7 min on 4 vCPUs (Intel Xeon).", "pydefect, finite-size charge corrections, 12 runs: 1 to 2 s each on 4 vCPUs (AMD EPYC), summing to 17 s.", "Its runs, timed or not, include those on the perfect crystal, and the semilocal search for the defect's structures."]}}